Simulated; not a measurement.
{"formula": "K2LaReO6", "space_group": "Fm-3m", "property": "relaxed structure and formation energy", "method": {"name": "r²SCAN", "program": "dft", "known_error": "On oxides and halides in our tests, it missed measured formation enthalpies by 0.07 eV per atom and volumes by 1% on average. Its competing phases and elements may have used any of our builds. Put on one zero, their energies agreed within 0.13 meV per atom in nine of ten, but about one magnetic run in fifty ended in another state."}, "notes": ["A learned potential took the relaxation's first steps, and DFT finished it. No distortion of lower symmetry was looked for, except any that an order of spins or orbitals brings, so the crystal may be unstable against one.", "The values with spin–orbit coupling rest on a further run, with no atom moved. All the others leave it out.", "The hull is built from a list of measured and predicted phases of these elements, in the same method. Most of those were relaxed by a learned potential and then loosely by DFT, which in a few left the potential's cell as it was.", "In our tests the cohesive energies of 22 transition metals missed by 0.4 eV per atom on average, and a compound carries its elements' errors in proportion.", "The formation energy is relative to bcc K, double hcp La, hcp Re and O₂ molecules.", "Our list of phases has no other structure of this formula, so none was compared.", "The gap in r²SCAN is typically 20 to 30% too narrow, by our tests."], "structure": {"cell": {"a": 8.524}, "sites": [["K", "8c", 0.25, 0.25, 0.25], ["La", "4a", 0, 0, 0], ["Re", "4b", 0.5, 0.5, 0.5], ["O", "24e", 0.28, 0, 0]], "relaxed_in": "r²SCAN", "before_relaxation": {"source": "a calculated one from the Alexandria database", "space_group": "Fm-3m", "cell": {"a": 8.604}, "sites": [["K", "8c", 0.25, 0.25, 0.25], ["La", "4a", 0, 0, 0], ["Re", "4b", 0.5, 0.5, 0.5], ["O", "24e", 0.2786, 0, 0]]}}, "values": {"formation_energy_eV_per_atom": -2.401, "energy_above_hull_meV_per_atom": 35, "cohesive_energy_eV_per_atom": 5.42, "band_gap_eV": 2.0, "gap_is_direct": false, "least_direct_gap_eV": 2.02, "density_g_per_cm3": 5.36, "volume_Å3_per_atom": 15.48, "magnetic_order": "none", "formation_energy_with_spin_orbit_eV_per_atom": -2.394, "band_gap_with_spin_orbit_eV": 1.97, "least_direct_gap_with_spin_orbit_eV": 2.0, "dimensions_of_bonding": 3, "is_polar": false, "nearest_neighbours_Å": {"Re–O": 1.88, "La–O": 2.39, "K–O": 3.02}, "neighbours": {"K": "12 O at 3.02 Å [KO₁₂ cuboctahedron]", "La": "6 O at 2.39 Å [LaO₆ octahedron]", "Re": "6 O at 1.88 Å [ReO₆ octahedron]", "O": "1 Re at 1.88 Å, 1 La at 2.39 Å and 4 K at 3.02 Å"}, "shortest_distances_of_other_pairs_Å": {"K–La": 3.69, "K–Re": 3.69}, "lowest_mixture_of_other_formulas": [{"formula": "K3ReO5", "space_group": "P3_121", "share_of_atoms": 0.6, "formation_energy_eV_per_atom": -1.99, "structure_is_by_analogy": true}, {"formula": "La3ReO8", "space_group": "P2_1/c", "share_of_atoms": 0.4, "formation_energy_eV_per_atom": -3.106, "structure_is_by_analogy": true}], "energy_above_that_mixture_meV_per_atom": 35}, "notes_on_the_results": {"notes": ["Through its 6 O, La shares corners with 6 Re. Through its 6 O, Re shares corners with 6 La. That count leaves out K.", "No moments survive from a start with parallel spins.", "The band gap is indirect, from Γ to X. The least direct gap lies at X."]}, "run_times": {"relaxation_and_ground_state": ["The learned potential PET-MAD, first guess at the structure, which DFT may not use (10 atoms): 11 s on 4 vCPUs (AMD EPYC).", "r²SCAN single point, 3 runs (10 atoms): from 6 s (4×4×4 k-mesh) to 9 s (6×6×6 k-mesh) on 4 vCPUs (Intel Xeon), summing to 23 s.", "r²SCAN relaxation (10 atoms, 4×4×4 k-mesh, 6 steps): 6 s on 4 vCPUs (Intel Xeon).", "r²SCAN single point with band energies, 2 runs (10 atoms, 4×4×4 k-mesh): 7 s (bands at 12 k-points) and 14 s (bands at 32 k-points) on 4 vCPUs (Intel Xeon).", "r²SCAN+SOC single point with band energies (10 atoms, 4×4×4 k-mesh, bands at 7 k-points): 12 s on 4 vCPUs (Intel Xeon).", "Together these used 4.9 vCPU-minutes."]}}